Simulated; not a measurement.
{"material": "FeGe on diamond(001)", "family": "contacts to diamond", "design": {"semiconductor": "diamond", "face": "(001)", "contact": "FeGe", "termination": null}, "name": "FeGe on diamond(001)", "semiconductor": "diamond", "semiconductor_face": "(001)", "contact": "FeGe", "contact_structure": "FeSi type", "contact_space_group": "P2_13", "spin": "parallel moments", "terminating_element": null, "segregated_element": null, "method": "Periodic cells of alternating semiconductor and contact, each with two interfaces and its own orientation of the contact, which takes the strain. The learned potential PET-MAD chose each cell's endings and arrangement. Our DFT code then relaxed all but the semiconductor's middle in r²SCAN (PAW, 480 eV). A barrier joins r²SCAN's Fermi level to the bulk's HSE06 band edges through the electrostatic potential in that middle, with spin–orbit coupling in the valence edge. It and the interface energy are means of the cell's two interfaces. The interface energy is against the bulk semiconductor and the strained contact, whose strain energy is the learned potential's, at the chemical potentials given, which are in the middle of any range that is left free, and against the pure element for any added atoms. That with no reservoir has each cell at the potentials that favour it least, of those that the two crystals allow. A relaxation has settled once its forces are under 0.12 eV/Å and the next step promises under 0.03 eV, or once they are under 0.35 eV/Å and two steps have gained under 0.03 eV.", "check_against_measurements": {"summary": "This method failed its comparison with measurements on such contacts. Against published hole barriers of 38 contacts on bare or terminated diamond, it was 0.62 eV off (root mean square), and 0.31 eV too high on average. The difference between two contacts or terminations was 0.66 eV off, which ties with the 0.67 eV of predicting none. Compounds and interface energies are unchecked. That comparison came before terminated faces were made to keep their order, and a rerun of most of those cases was no better. The calculated gap is 5.30 eV, against a measured 5.47 (as quoted by Baumann and Nemanich, Journal of Applied Physics 83, 2072, 1998). So these values are this method's, and aren't known to be a real contact's.", "properties": {}}, "notes": ["with one cell, the barrier is that of the arrangement found, and another search could give a different one", "every interface is clean and at 0 K; the search lets the outer 3 to 4 Å of each crystal mix, which for a reactive metal can take up most or all of the contact, as that may be only 11 Å thick", "the search is short and can miss the lowest arrangement, and the barriers have no image lowering or band bending", "the k-mesh is shifted to leave out the zone's centre, so states at a band's very edge aren't sampled; a negative barrier means that the Fermi level lies in the band, and its size is rough", "VASP supplied the band edges' small steps from the k-mesh to the true extrema, and the spin–orbit shift", "the learned potential has no spin; in r²SCAN the moments were set parallel and no other order was tried, though the real crystal may be antiferromagnetic or nonmagnetic"], "caution": "Some of these results are doubtful; see the notes after them.", "electron_barrier_eV": 4.43, "hole_barrier_eV": 0.86, "hse06_band_gap_eV": 5.3, "interface_energy_J_per_m2": 3.41, "interface_energy_with_no_reservoir_J_per_m2": 3.41, "values_are": "means over the cells", "cells_without_a_result": 0, "barrier_standard_error_eV": 0.14, "barrier_standard_error_is": "from the 0.14 eV by which such a contact's cells usually scatter", "chemical_potentials_against_the_elements_eV": {"C": 0.0, "Fe": 0.12, "Ge": 0.12}, "cells": [{"contact_face": "(100)", "contact_strains_percent": [6.7, 6.7], "area_angstrom2": 25.4, "formula": "C72Fe12Ge11", "electron_barrier_eV": 4.43, "hole_barrier_eV": 0.86, "interface_energy_J_per_m2": 3.41, "rough_electron_barriers_at_the_semiconductors_upper_and_lower_faces_from_the_field_in_its_middle_eV": [4.49, 4.38], "k_mesh": [6, 6, 1], "largest_force_eV_per_angstrom": 0.441, "relaxation_settled": false, "thickest_mixed_layer_angstrom": 0.0, "contact_atoms": 23, "contact_atoms_over_3.6_angstrom_from_the_semiconductors": 14, "structure_from_the_learned_potential": {"lattice_angstrom": [[5.035, 0.0, 0.0], [0.0, 5.035, 0.0], [2.279, 0.947, 28.474]], "species": ["Fe", "Ge", "Ge", "Fe", "Ge", "Fe", "Ge", "Fe", "C", "C", "C", "C", "C", "C", "C", "C", "C", "C", "C", "C", "C", "C", "C", "C", "C", "C", "C", "C", "C", "C", "C", "C", "C", "C", "C", "C", "C", "C", "C", "C", "C", "C", "C", "C", "C", "C", "C", "C", "C", "C", "C", "C", "C", "C", "C", "C", "C", "C", "C", "C", "C", "C", "C", "C", "C", "C", "C", "C", "C", "C", "C", "C", "C", "C", "C", "C", "C", "C", "C", "C", "Fe", "Fe", "Ge", "Fe", "Ge", "Ge", "Fe", "Fe", "Ge", "Ge", "Fe", "Fe", "Ge", "Ge", "Fe"], "cartesian_positions_angstrom": [[4.343, 4.503, -11.269], [2.261, 3.314, -11.067], [4.724, 1.763, -10.563], [1.916, 0.867, -10.412], [0.379, 4.55, -9.005], [3.704, 2.66, -8.695], [2.962, 4.96, -8.695], [1.258, 2.432, -8.64], [0.014, 2.531, -7.188], [2.469, 2.535, -7.142], [0.502, 5.037, -7.039], [2.121, 0.01, -6.947], [0.049, 1.28, -6.295], [0.064, 3.768, -6.265], [2.468, 1.286, -6.231], [2.475, 3.775, -6.22], [3.781, 1.248, -5.392], [3.786, 3.802, -5.388], [1.254, 1.303, -5.295], [1.258, 3.732, -5.288], [3.778, 2.523, -4.487], [3.781, 5.04, -4.473], [1.254, 0.003, -4.436], [1.26, 2.517, -4.411], [2.518, 2.518, -3.561], [2.518, 0.0, -3.561], [0.0, 2.518, -3.561], [0.0, 0.0, -3.561], [2.518, 3.777, -2.67], [2.518, 1.259, -2.67], [0.0, 3.777, -2.67], [0.0, 1.259, -2.67], [3.777, 1.259, -1.78], [3.777, 3.777, -1.78], [1.259, 1.259, -1.78], [1.259, 3.777, -1.78], [3.777, 2.518, -0.89], [3.777, 5.036, -0.89], [1.259, 2.518, -0.89], [1.259, 5.036, -0.89], [0.0, 0.0, 0.0], [0.0, 2.518, 0.0], [2.518, 0.0, 0.0], [2.518, 2.518, 0.0], [0.0, 1.259, 0.89], [0.0, 3.777, 0.89], [2.518, 1.259, 0.89], [2.518, 3.777, 0.89], [1.259, 3.777, 1.78], [1.259, 1.259, 1.78], [3.777, 3.777, 1.78], [3.777, 1.259, 1.78], [1.259, 0.0, 2.67], [1.259, 2.518, 2.67], [3.777, 0.0, 2.67], [3.777, 2.518, 2.67], [2.518, 2.518, 3.561], [2.518, 0.0, 3.561], [5.036, 2.518, 3.561], [5.036, 0.0, 3.561], [0.008, 1.26, 4.443], [2.506, 1.257, 4.444], [0.004, 3.778, 4.45], [2.517, 3.776, 4.452], [3.779, 1.259, 5.295], [3.782, 3.776, 5.328], [1.256, 3.778, 5.359], [1.253, 1.256, 5.373], [3.787, 2.478, 6.172], [3.773, 0.04, 6.179], [1.258, 2.537, 6.269], [1.244, 5.013, 6.277], [2.572, 2.496, 7.107], [2.558, 0.003, 7.131], [4.988, 2.515, 7.141], [4.973, 0.015, 7.152], [2.933, 3.766, 7.886], [4.559, 3.778, 7.947], [2.549, 1.255, 8.02], [5.011, 1.261, 8.025], [3.804, 1.479, 9.48], [1.247, 1.248, 9.514], [1.944, 3.534, 9.577], [4.704, 3.843, 9.851], [2.849, 0.238, 11.112], [0.077, 1.803, 11.537], [3.087, 2.946, 11.648], [1.563, 0.597, 12.945], [4.552, 4.286, 12.984], [2.007, 2.809, 13.734], [4.144, 1.554, 13.82], [0.5, 4.11, 15.03], [2.666, 0.269, 15.13], [0.146, 1.812, 15.845], [3.004, 3.09, 15.925]]}, "structure_relaxed_in_r2scan": {"lattice_angstrom": [[5.035, 0.0, 0.0], [0.0, 5.035, 0.0], [2.664, 1.033, 28.973]], "species": ["Fe", "Ge", "Ge", "Fe", "Ge", "Fe", "Ge", "Fe", "C", "C", "C", "C", "C", "C", "C", "C", "C", "C", "C", "C", "C", "C", "C", "C", "C", "C", "C", "C", "C", "C", "C", "C", "C", "C", "C", "C", "C", "C", "C", "C", "C", "C", "C", "C", "C", "C", "C", "C", "C", "C", "C", "C", "C", "C", "C", "C", "C", "C", "C", "C", "C", "C", "C", "C", "C", "C", "C", "C", "C", "C", "C", "C", "C", "C", "C", "C", "C", "C", "C", "C", "Fe", "Fe", "Ge", "Fe", "Ge", "Ge", "Fe", "Fe", "Ge", "Ge", "Fe", "Fe", "Ge", "Ge", "Fe"], "cartesian_positions_angstrom": [[4.078, 4.419, -11.388], [2.077, 3.005, -10.988], [4.592, 1.893, -10.669], [1.446, 0.393, -10.751], [0.147, 4.598, -8.966], [3.691, 2.614, -8.596], [2.824, 5.304, -8.859], [1.224, 2.404, -8.727], [0.038, 2.525, -7.129], [2.467, 2.527, -7.114], [0.473, 5.032, -7.038], [2.102, 0.016, -7.001], [0.047, 1.272, -6.274], [0.063, 3.77, -6.248], [2.467, 1.282, -6.23], [2.469, 3.777, -6.248], [3.78, 1.233, -5.387], [3.779, 3.802, -5.392], [1.254, 1.302, -5.293], [1.266, 3.736, -5.285], [3.782, 2.52, -4.484], [3.779, 5.032, -4.464], [1.254, 0.004, -4.435], [1.256, 2.517, -4.403], [2.518, 2.518, -3.561], [2.518, 0.0, -3.561], [0.0, 2.518, -3.561], [0.0, 0.0, -3.561], [2.518, 3.777, -2.67], [2.518, 1.259, -2.67], [0.0, 3.777, -2.67], [0.0, 1.259, -2.67], [3.777, 1.259, -1.78], [3.777, 3.777, -1.78], [1.259, 1.259, -1.78], [1.259, 3.777, -1.78], [3.777, 2.518, -0.89], [3.777, 5.036, -0.89], [1.259, 2.518, -0.89], [1.259, 5.036, -0.89], [0.0, 0.0, 0.0], [0.0, 2.518, 0.0], [2.518, 0.0, 0.0], [2.518, 2.518, 0.0], [0.0, 1.259, 0.89], [0.0, 3.777, 0.89], [2.518, 1.259, 0.89], [2.518, 3.777, 0.89], [1.259, 3.777, 1.78], [1.259, 1.259, 1.78], [3.777, 3.777, 1.78], [3.777, 1.259, 1.78], [1.259, 0.0, 2.67], [1.259, 2.518, 2.67], [3.777, 0.0, 2.67], [3.777, 2.518, 2.67], [2.518, 2.518, 3.561], [2.518, 0.0, 3.561], [5.036, 2.518, 3.561], [5.036, 0.0, 3.561], [0.0, 1.259, 4.443], [2.517, 1.258, 4.449], [0.014, 3.777, 4.448], [2.515, 3.777, 4.449], [3.781, 1.258, 5.306], [3.783, 3.778, 5.314], [1.263, 3.782, 5.366], [1.253, 1.264, 5.366], [3.785, 2.49, 6.171], [3.777, 0.029, 6.179], [1.257, 2.543, 6.275], [1.258, 5.021, 6.279], [2.576, 2.505, 7.114], [2.567, 0.014, 7.137], [4.985, 2.518, 7.148], [4.983, 0.012, 7.144], [2.938, 3.773, 7.904], [4.583, 3.786, 7.943], [2.562, 1.265, 7.996], [5.004, 1.266, 7.998], [3.814, 1.357, 9.566], [1.254, 1.189, 9.479], [1.969, 3.534, 9.623], [4.663, 3.879, 9.983], [2.713, 0.19, 11.387], [0.173, 1.691, 11.578], [2.97, 2.713, 11.789], [1.346, 0.501, 13.443], [4.502, 4.096, 13.114], [1.93, 2.888, 14.004], [4.166, 1.666, 13.943], [0.525, 4.308, 15.432], [3.003, 0.197, 15.547], [0.537, 1.77, 16.065], [3.371, 2.822, 16.144]]}}], "notes_on_the_results": {"notes": ["the relaxation of cell 1 stopped before it had settled, so those values aren't a fully relaxed interface's"]}, "run_times": ["structure search with the learned potential PET-MAD (95 atoms): 756 s on 16 vCPUs (AMD EPYC).", "r²SCAN relaxation in our DFT code (95 atoms): 621 s on 16 vCPUs (AMD EPYC).", "r²SCAN single point in our DFT code (95 atoms): 321 s on 16 vCPUs (AMD EPYC)."]}